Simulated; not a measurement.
{"formula": "Na7Co2O6", "space_group": "C2/c", "property": "relaxed structure and ground state", "method": {"name": "optB88-vdW", "program": "VASP 6.6.1", "in_general": "The crystal is relaxed with density functional theory in VASP, a plane-wave PAW code, using optB88-vdW, a nonlocal van der Waals functional, with spin. DFT starts from a learned potential's guess (PET-MAD or PET-OMat) where that lies near the starting structure, and from the starting structure too where the guess goes far. A few collinear magnetic orders are tried wherever a moment survives, and the relaxation keeps the starting symmetry unless such an order lowers it. All this is at 0 K, for perfectly ordered crystals, without zero-point energy, spin–orbit coupling or a Hubbard U. VASP gives the energies, forces and stresses, and our own optimiser moves the atoms and the cell, with the stress corrected for the finite cutoff.", "caveats": ["This functional's exchange is a GGA's, which makes a magnetic insulator's gap far too narrow, or closes it. In our test rev-vdW-DF2 gave NiCl₂ 1.0 eV, where HSE06 gave 4.2.", "The ground state's runs didn't search the filling of the open d or f shell, so a state of lower energy, perhaps with a gap, may have been missed."]}, "notes": ["This functional's exchange is a GGA's, which makes a magnetic insulator's gap far too narrow, or closes it. In our test rev-vdW-DF2 gave NiCl₂ 1.0 eV, where HSE06 gave 4.2."], "structure": {"cell": {"a": 14.67, "b": 5.724, "c": 10.538, "beta": 105.53}, "sites": [["Na", "4e", 0, 0.0743, 0.25], ["Na", "8f", 0.059, 0.3614, 0.6486], ["Na", "8f", 0.1679, 0.408, 0.4053], ["Na", "8f", 0.2256, 0.0354, 0.8075], ["Co", "8f", 0.125, 0.1133, 0.0383], ["O", "8f", 0.0957, 0.2299, 0.8743], ["O", "8f", 0.1202, 0.2712, 0.1882], ["O", "8f", 0.1757, 0.176, 0.5847]], "relaxed_in": "optB88-vdW", "starting_structure": "a measured one from the Crystallography Open Database", "before_relaxation": {"space_group": "C2/c", "cell": {"a": 14.603, "b": 5.813, "c": 10.586, "beta": 104.97}, "sites": [["Na", "4e", 0, 0.0718, 0.25], ["Na", "8f", 0.0603, 0.3633, 0.6507], ["Na", "8f", 0.167, 0.4054, 0.4053], ["Na", "8f", 0.2239, 0.0334, 0.806], ["Co", "8f", 0.1238, 0.1159, 0.039], ["O", "8f", 0.0958, 0.2322, 0.8764], ["O", "8f", 0.1205, 0.2742, 0.1872], ["O", "8f", 0.1733, 0.1696, 0.5803]]}}, "values": {"volume_Å3_per_atom": 14.21, "density_g_per_cm3": 2.92, "formation_energy_eV_per_atom": -1.457, "band_gap_eV": 0.0, "magnetic_order": "antiferromagnetic", "net_spin_moment_μB_per_formula_unit": 0.0, "largest_atomic_spin_moment_μB": 2.35}, "measured": ["Measured at an unlisted temperature: a = 14.603 Å, b = 5.813 Å, c = 10.586 Å and β = 104.97° (Sofin et al., Solid State Sciences 6, 1163, 2004; COD 1534980). The relaxed volume is 1.8% smaller. In the measured cell, the relaxed fractional coordinates put every atom within 0.07 Å of its measured place."], "notes_on_the_results": {"notes": ["Relaxed Na₇Co₂O₆: space group C2/c, 30 atoms in the primitive cell, 14.21 Å³ per atom, 2.92 g/cm³", "Neighbours: Na1 has 4 O (2 at 2.33 and 2 at 2.39 Å) [NaO₄, with angles of 87, 97, 122 and 125°]. Na2 and Na3 have 4 O at 2.26 to 2.41 Å [NaO₄, with angles of 87 to 130°]. Na4 has 5 O at 2.40 to 2.60 Å [distorted NaO₅ square pyramid]. Co has 3 O (1 at 1.79, 1 at 1.83 and 1 at 1.84 Å) [CoO₃ trigonal plane]. O1, O2 and O3 have 1 Co at 1.79 to 1.84 Å and 5 Na at 2.26 to 2.60 Å. The shortest Na–Na distance is 2.93 Å, Na–Co 2.95 Å and Co–Co 3.77 Å.", "Formation energy: −1.457 eV per atom, from bcc Na (space group Im-3m), ferromagnetic hcp Co (space group P6_3/mmc) and O₂ molecules.", "Magnetism: antiferromagnetic, with no net moment. Spins are opposed in all of the Co–Co pairs at 3.77 Å and in all at 4.26 Å. The spins form alternating (010) layers, 1.3 to 1.6 Å apart. The moments within atomic spheres, whose radii are about 0.4 of each atom's shortest bond and so grow with it, are Co ±2.35, O1 ±0.26, O2 ±0.26, O3 ±0.27 μB.", "This is the lowest state found from ten collinear starts. On the structure relaxed from parallel spins, rougher runs with fewer k-points give the states these energies in meV per Co, by the share of Co–Co pairs that are opposed: this order (all at 3.77 Å, all at 4.26 Å and all at 5.43 Å), −8.7; all at 3.77 Å, none at 4.26 Å and none at 5.43 Å, −7.1; none at 3.77 Å, all at 4.26 Å and all at 5.43 Å, −5.2; all at 3.77 Å, none at 4.26 Å and all at 5.43 Å, −1.8; parallel, 0. With the full k-points, and relaxed only where that promised a gain, this state lies 8.7 meV per Co below parallel spins. Relaxing this order promised next to no gain, so its structure is the one to which the parallel start relaxed. The list leaves out further states, from −0.4 up.", "Band gap (optB88-vdW): none, or under 0.05 eV. Its Fermi level lies less than 0.1 eV above a gap of about 0.6 eV, with 2 electrons between them for every 30 atoms. The density of states at the Fermi level, averaged over about 0.1 eV, is 0.64 per eV per atom."]}, "run_times": {"this_calculation": ["The learned potential PET-OMat, first guess at the structure, which DFT may not use (30 atoms): 11 s on 4 vCPUs (AMD EPYC).", "VASP, optB88-vdW single point, 13 runs: from 2.1 min (30 atoms, 60 k-points, light settings) to 20 min (60 atoms, 30 k-points, spin-polarised, light settings) on 32 vCPUs, summing to 2.0 h.", "The learned potential PET-OMat, finite-difference Hessian to precondition DFT's relaxation (30 atoms): 9 s on 4 vCPUs (Intel Xeon).", "VASP, optB88-vdW relaxation (30 atoms, 50 k-points, spin-polarised, 6 steps): 42 min on 32 vCPUs (AMD EPYC).", "VASP, optB88-vdW single point with band energies (30 atoms, 120 k-points, bands at 88 k-points, spin-polarised): 24 min on 32 vCPUs (Intel Xeon).", "Together these used 100 vCPU-hours."]}}